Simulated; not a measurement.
{"property": "capture of carriers at a defect's level", "host": "wurtzite GaN", "formula": "GaN", "space_group": "P6_3mc", "defect": "an interstitial Fe", "symbol": "Fe_i", "level": "(+2/+1)", "series": ["Capture at the levels of Fe_i in wurtzite GaN", "Capture at the (+2/+1) level of Fe_i in wurtzite GaN, alone and with a neighbouring defect", "Capture at the (+2/+1) level of interstitials in wurtzite GaN", "Capture at the (+2/+1) level of interstitial Fe, in several hosts"], "method": "Every value is calculated by DFT, and not measured, in our plane-wave PAW DFT code. Each is under its method's name: the screened hybrid HSE06; DD-r²SCAN, which is r²SCAN with a share of 1/ε∞ = 0.184 of unscreened exact exchange; the middle-range hybrid HISS; or plain r²SCAN, whose gap is too narrow. The cell has 156 sites, on r²SCAN's lattice, with one mean-value k-point and smooth cutoffs centred on 480 eV (HSE06 and HISS) and 510 eV (DD-r²SCAN and r²SCAN). Each charge's start came from a search of many sites, shapes and spins in r²SCAN and HSE06. HSE06 relaxed those starts. To find two states that a downhill path joins, one charge's structure is then given the other charge and relaxed. Each method relaxed both states at those spins, and followed each along the line through the minima, with closed shells kept unpolarised. Lower electronic states were searched for at both minima's structures, and not at the other points. The points take a looser SCF tolerance than the default, which moved a test's energy by under 0.2 meV. Where the carrier leaves its orbital on the defect, the difference of the two curves is extended as a straight line. Levels have Kumagai and Oba's correction (Phys. Rev. B 89, 195205), and count from that method's own band edges. The ions beyond the cell are added, as a second vibration that a point charge displaces, to the relaxation energies, Huang–Rhys factors, light, barriers and cross-sections. Cross-sections follow Alkauskas, Yan and Van de Walle (Phys. Rev. B 90, 075202), on each method's anharmonic curves. All take HSE06's electron–phonon coupling with the bands within 26 meV of the edge, uncorrected for the cell's charge, and a point charge's Sommerfeld factor at HSE06's harmonic mean mass. That analysis is by our own code. There is no spin–orbit coupling, dispersion term, vibrational entropy or narrowing of the gap by vibrations.", "lab_check": {"result": "This kind missed most of the marks that were set before it was compared with measurements. Only its levels passed. The figures are HSE06's, mostly for Si, Ge and GaN, and no gate oxide or silicon nitride was checked.", "levels": "Passed in HSE06 and DD-r²SCAN, and missed in the other two. 55 of 57 were found, and missed by 0.13 eV on average (10% of the gap), and by up to 0.67. DD-r²SCAN's missed by 0.13, HISS's by 0.18 and r²SCAN's by 0.28. Differences within a host missed by 0.14 eV, which is 90% of their mean size, though those over 0.2 eV had the right sign in 93% of pairs. The only three in oxides (Ga₂O₃ and ZnO) were all about 0.4 eV too shallow (34 to 71% of their depth). HSE06's gaps of GaN and AlN are 8% too narrow, and the other hybrids' 5 to 16% too wide. Oxides' gaps may be further off.", "relaxation_energies": "Missed. 20 were too large by 0.17 eV on average (53% of the measured mean), as an offset and not a factor, and the other hybrids' were larger still. In GaN about 0.07 eV of that comes from how the measured ones are defined. Changes within a host were good to 28%, and those over 0.1 eV had the right sign in 96% of pairs. Ten phonon energies were 37% too low, largely as they leave out the ions beyond the cell.", "light": "Missed. All 16 energies were too low, by 0.45 eV on average (17%; DD-r²SCAN's missed by 12% and HISS's by 11%) and by up to 1.3 in ZnO, though changes over 0.2 eV within a host all had the right sign. Ten widths in GaN were within 11% on average, but their order was unreliable.", "cross_sections": "Missed badly. 30 of 44 got a value. The 16 that release under three times their relaxation energy were off by a median factor of 10, and by up to 10⁵. The other 14 were off by a median factor of about 6,000, and by up to 10¹⁰ or more, nearly all too low, as were all 7 at attractive centres.", "barriers": "Missed. The cross-sections' own had a value for only 11, which missed by 0.02 eV on average, or as much as their size. Of the 16 classical barriers on the curves, 8 were under 0.1 eV, and the rest were 0.12 to 2.3 eV. So a high barrier or a small cross-section here doesn't show that the real capture is slow."}, "known_error": "A random sample, of 69 levels of 25 defects, was repeated in HSE06 in a cell about twice as large, at one k-point. In gaps over 2 eV the levels moved by 0.3% of the gap on average, the relaxation energies by 1.5% of their mean and the barriers by 5% of theirs. In narrower gaps those were 1.3%, 7% and 27%, the last mostly in a few cases. Cross-sections typically moved under twofold, but at worst by over 10⁵ (in Ge). By the later, fuller set of those repeats, about one in nine distances between the minima, and one in seven Huang–Rhys factors, moved by 10% or more. Searching 26 crossings in all coordinates changed their barriers by about 20% of their mean, and lowered 5 by over 0.1 eV. In a small cell, VASP's HSE06 repeated 172 sums of the two relaxation energies to 0.3% of their mean in the wider gaps, and to 0.5% in the narrower. In one more it ended in another electronic state, and was 55% higher. A barrier that rests on an extended curve is rough. Searching 47 defects again, with three times the random moves, found a state that was over 0.1 eV lower at 5 of their 154 stable charges (3%), all in oxides.", "definitions": "Q is the mass-weighted distance along the straight line from the higher charge's minimum (x = 0) to the lower's (x = 1). A charge's relaxation energy is its energy at the other's structure above its own minimum. Its phonon energy is from the cell's curvature along Q about that minimum, and its Huang–Rhys factor counts the phonons in its relaxation. A barrier on the curves is the least classical energy at which the two states meet, with the carrier at its band's edge. Tunnelling or a crossing off the line can make a real activation energy far lower, and a repulsive centre's field adds to it. Marcus's is (released − λ)²/4λ, for the mean relaxation energy λ, where the two are within twofold. A capture is inverted if it releases more than the final charge's relaxation energy. Light's energies are vertical ones, between the level and that band's edge. They're given where they lie in the gap and both charges keep the carrier on the defect, and don't show that it glows. A width is at half height, for a Gaussian. It takes one vibration along the line for all those in the cell, and so is narrower than they would give wherever soft and stiff ones both take part. A cross-section is for direct capture by many phonons alone, into one final structure, and is the coefficient over √(3kT/m), with the density-of-states mass. It leaves out capture through excited or hydrogen-like states, other vibrations, Auger capture and light, so a real one can be far larger. The carrier is taken to be in its band, though many oxides trap holes by themselves. A host's atom between the sites, with an empty site beside it, has sometimes just swung aside by about 1 Å, with its bonds whole. A small v is a vacancy.", "notes_with_values_in_HSE06_unless_they_name_another_method": ["Some of these results are doubtful; see the notes after them."], "band_gap_eV": {"HSE06": 3.21, "DD-r²SCAN": 3.69, "HISS": 4.06, "r²SCAN": 2.36}, "level_above_valence_band_eV": {"HSE06": 1.81, "DD-r²SCAN": 2.03, "HISS": 2.14, "r²SCAN": 1.2}, "distance_between_the_minima_u½Å": {"HSE06": 1.91, "DD-r²SCAN": 1.92, "HISS": 1.86, "r²SCAN": 3.66}, "longest_move_of_an_atom_Å": {"HSE06": 0.13, "DD-r²SCAN": 0.13, "HISS": 0.13, "r²SCAN": 0.38}, "part_of_each_relaxation_energy_from_ions_beyond_the_cell_eV": 0.14, "states": [{"charge": 2, "net_spin_μB": 4, "structure_in_HSE06": "One Fe lies between the sites, with 5 N at 1.93 to 2.45 Å and 6 Ga at 2.31 to 2.60 Å.", "relaxation_energy_eV": {"HSE06": 0.64, "DD-r²SCAN": 0.65, "HISS": 0.69, "r²SCAN": 0.65}, "phonon_energy_meV": {"HSE06": 36, "DD-r²SCAN": 36, "HISS": 38, "r²SCAN": 21}, "Huang_Rhys_factor": {"HSE06": 15.0, "DD-r²SCAN": 16.0, "HISS": 16.0, "r²SCAN": 25.0}}, {"charge": 1, "net_spin_μB": 3, "structure_in_HSE06": "One Fe lies between the sites, with 6 N at 2.11 to 2.48 Å and 6 Ga at 2.28 to 2.53 Å. Only an atom's twelve nearest neighbours are counted, and others may be as near as the last.", "relaxation_energy_eV": {"HSE06": 0.68, "DD-r²SCAN": 0.7, "HISS": 0.74, "r²SCAN": 0.75}, "phonon_energy_meV": {"HSE06": 36, "DD-r²SCAN": 36, "HISS": 38, "r²SCAN": 24}, "Huang_Rhys_factor": {"HSE06": 17.0, "DD-r²SCAN": 17.0, "HISS": 17.0, "r²SCAN": 26.0}}], "electron_capture": {"reaction": "Fe_i(+2) + e⁻ → Fe_i(+1)", "centre": "attractive", "energy_released_eV": {"HSE06": 1.4, "DD-r²SCAN": 1.66, "HISS": 1.92, "r²SCAN": 1.16}, "barrier_rests_on_an_extended_curve_in": "r²SCAN", "barrier_on_the_curves_eV": {"r²SCAN": 0.09}, "Marcus's_barrier_eV": {"HSE06": 0.21, "DD-r²SCAN": 0.36, "HISS": 0.5, "r²SCAN": 0.08}, "emitted_light_eV": {"HSE06": 0.72, "DD-r²SCAN": 0.95, "HISS": 1.18, "r²SCAN": 0.41}, "its_width_at_0_K_eV": {"HSE06": 0.42, "DD-r²SCAN": 0.43, "HISS": 0.44}, "absorbed_light_that_frees_the_carrier_eV": {"HSE06": 2.04, "DD-r²SCAN": 2.31, "HISS": 2.61, "r²SCAN": 1.82}, "doubts_on_the_cross_section": "The coupling is that of one of several orbitals of nearly the same energy, so the carrier's own may differ. With the coupling at Fe_i(+2) instead, HSE06 gives 6.7e-20 cm². An attractive centre often captures much faster through its hydrogen-like states.", "direct_multiphonon_cross_section_at_300_K_cm²": {"HSE06": 3.4e-17, "DD-r²SCAN": 1.9e-18, "HISS": 9.3e-20}, "its_range_among_the_hybrids_in_decades": 2.6, "in_HSE06": {"coupling_eV_per_u½Å": 0.0068, "coupling_taken_at": "Fe_i(+1)", "Sommerfeld_factor_at_300_K": 15.0, "coefficient_at_300_K_cm³_per_s": 9e-10, "cross_section_cm²": {"150 K": 2.8e-17, "450 K": 5.4e-17}, "its_activation_energy_near_300_K_eV": 0.02}}, "hole_capture": {"reaction": "Fe_i(+1) + h⁺ → Fe_i(+2)", "centre": "repulsive", "energy_released_eV": {"HSE06": 1.81, "DD-r²SCAN": 2.03, "HISS": 2.14, "r²SCAN": 1.2}, "barrier_rests_on_an_extended_curve_in": "HSE06, DD-r²SCAN and HISS", "Marcus's_barrier_eV": {"HSE06": 0.5, "DD-r²SCAN": 0.68, "HISS": 0.71, "r²SCAN": 0.09}, "emitted_light_eV": {"HSE06": 1.17, "DD-r²SCAN": 1.38, "HISS": 1.45, "r²SCAN": 0.55}, "its_width_at_0_K_eV": {"HSE06": 0.38, "DD-r²SCAN": 0.39, "HISS": 0.41, "r²SCAN": 0.31}, "absorbed_light_that_frees_the_carrier_eV": {"HSE06": 2.49, "DD-r²SCAN": 2.74, "HISS": 2.88, "r²SCAN": 1.95}, "direct_multiphonon_cross_section_at_300_K_cm²": {"HSE06": 8.2e-23, "DD-r²SCAN": 2e-24, "HISS": 1.3e-24}, "its_range_among_the_hybrids_in_decades": 1.8, "in_HSE06": {"coupling_eV_per_u½Å": 0.017, "coupling_taken_at": "Fe_i(+2)", "Sommerfeld_factor_at_300_K": 0.0056, "coefficient_at_300_K_cm³_per_s": 8.2e-16, "cross_section_cm²": {"150 K": 3.3e-24, "450 K": 9.8e-22}, "its_activation_energy_near_300_K_eV": 0.14}}, "agreement_between_methods": {"the_level_lies": {"in the gap's upper half": "HSE06, DD-r²SCAN, HISS and r²SCAN"}, "the_lower_barrier_on_the_curves_is": {"the electron's": "HSE06, DD-r²SCAN, HISS and r²SCAN"}, "the_electron's_capture_is": {"inverted": "HSE06, DD-r²SCAN, HISS and r²SCAN"}, "the_hole's_capture_is": {"inverted": "HSE06, DD-r²SCAN, HISS and r²SCAN"}, "range_of_λ_among_the_hybrids_as_percent_of_its_mean": 8}, "atoms_in_HSE06": {"orbital_that_takes_the_carrier": "By Löwdin's projections at x = 0.5 and one k-point, which can make like atoms differ, it has 78% on Fe1 (mostly d), and 1% on the half of the atoms that is furthest from the defect.", "bonds_and_near_distances_that_change_most_Å_from_+2_to_+1": ["N1–Fe1 1.927 → 2.110", "Ga1–N1 2.200 → 2.090", "Ga3–Fe1 2.396 → 2.285", "Ga2–Fe1 2.395 → 2.286", "N6–Fe1 2.547 → 2.474", "Ga6–Fe1 2.600 → 2.531"], "columns": "atom | place at x = 0, in Å from the defect's middle | move to x = 1, in Å | moments at x = 0 and 1, in μB | Bader charges likewise", "nearest_atoms": ["Fe1 | 0.00 0.00 0.00 | 0.10 -0.06 -0.06 | 3.30 2.66 | 1.10 0.67", "N1 | -1.48 0.86 0.89 | -0.04 0.02 0.03 | 0.17 0.03 | -1.66 -1.69", "N2 | 0.10 -1.89 0.87 | 0.00 -0.04 0.04 | 0.07 0.03 | -1.68 -1.69", "N3 | 1.68 0.86 0.87 | 0.03 0.02 0.04 | 0.07 0.03 | -1.68 -1.69", "Ga1 | -1.65 0.95 -1.30 | 0.02 -0.01 0.13 | 0.02 0.01 | 1.62 1.61", "Ga2 | 1.85 0.95 -1.19 | -0.02 -0.01 0.02 | 0.02 0.01 | 1.64 1.61", "Ga3 | 0.10 -2.08 -1.19 | 0.00 0.03 0.02 | 0.02 0.01 | 1.64 1.61", "N4 | 0.11 1.77 -1.69 | -0.01 0.02 -0.02 | 0.05 0.03 | -1.67 -1.67", "N5 | -1.48 -0.98 -1.69 | -0.03 0.00 -0.02 | 0.05 0.03 | -1.67 -1.67", "Ga4 | -1.59 -1.06 1.64 | 0.03 0.05 -0.04 | 0.01 0.01 | 1.65 1.66", "Ga5 | 0.12 1.91 1.64 | -0.03 -0.05 -0.04 | 0.01 0.01 | 1.65 1.66", "N6 | 1.66 -0.96 -1.68 | 0.04 -0.02 -0.03 | 0.05 0.03 | -1.67 -1.67", "Ga6 | 1.77 -1.02 1.61 | -0.01 0.01 -0.02 | 0.01 0.01 | 1.67 1.66"]}, "curves_in_HSE06": {"columns": "x | Q in u½Å | the cell's energy in eV above its own minimum, of Fe_i(+2) | of Fe_i(+1). Brackets mark a point that the curve leaves out, as one charge's electrons are changing their state there or before it, and a dash one that wasn't obtained.", "points": ["-1.94 | -3.70 | 2.636 | –", "-1.47 | -2.82 | 1.428 | (2.923)", "-1.00 | -1.92 | 0.622 | 2.180", "-0.51 | -0.98 | 0.153 | 1.230", "0.00 | 0.00 | 0.000 | 0.539", "0.25 | 0.48 | 0.034 | 0.304", "0.50 | 0.96 | 0.132 | 0.136", "0.75 | 1.43 | 0.288 | 0.034", "1.00 | 1.91 | 0.493 | 0.000", "1.51 | 2.88 | (1.055) | 0.144", "2.03 | 3.89 | – | 0.607", "2.56 | 4.89 | – | 1.408", "3.10 | 5.92 | – | 2.610"]}, "host_crystal": {"primitive_cell_Å": ["3.1839 0.0000 0.0000", "-1.5920 2.7574 0.0000", "0.0000 0.0000 5.1846"], "supercell_matrix": [[3, -1, 1], [-2, -3, 2], [1, -2, -2]], "nearest_image_Å": 12.6, "means_over_directions_in_r²SCAN": {"optical_permittivity": 5.43, "static_permittivity": 9.95, "mean_longitudinal_optical_phonon_meV": 91}, "masses_of_one_band_and_valley_in_HSE06": {"electron": {"density_of_states": 0.2, "harmonic_mean": 0.2}, "hole": {"density_of_states": 1.4, "harmonic_mean": 0.51}}}, "notes_on_the_results": {"notes_with_values_in_HSE06_unless_they_name_another_method": ["In r²SCAN an atom ended over 0.25 Å from its start, so the values are for another structure than HSE06's.", "In r²SCAN the carrier changes its orbital on the defect between the minima. The curves keep to one orbital, so barriers beyond that change are less sure.", "In r²SCAN a second electron changes its orbital between the two states, so a real capture probably passes through an excited state."]}, "run_times": ["HSE06 relaxation and search for lower electronic states in our DFT code, 3 runs (157 atoms): 35 to 58 s each on one H100.", "HSE06 in our DFT code: both charges' relaxations, the points of both curves, and the searches for lower electronic states (157 atoms): 291 s on one H100.", "HSE06 relaxation of the perfect supercell, and band edges in the primitive cell, in our DFT code (156 atoms): 19 s on one H200.", "HSE06 electron–phonon couplings with the band edges in our DFT code (157 atoms): 201 s on one H100.", "DD-r²SCAN in our DFT code: both charges' relaxations, the points of both curves, and the searches for lower electronic states (157 atoms): 368 s on one H100.", "DD-r²SCAN relaxation of the perfect supercell, and band edges in the primitive cell, in our DFT code (156 atoms): 17 s on one H200.", "HISS in our DFT code: both charges' relaxations, the points of both curves, and the searches for lower electronic states (157 atoms): 462 s on one H100.", "HISS relaxation of the perfect supercell, and band edges in the primitive cell, in our DFT code (156 atoms): 28 s on one H200.", "r²SCAN in our DFT code: both charges' relaxations, the points of both curves, and the searches for lower electronic states (157 atoms): 1,418 s on 32 vCPUs (AMD EPYC).", "r²SCAN relaxation of the perfect supercell, and band edges in the primitive cell, in our DFT code (156 atoms): 12 s on one H200."]}